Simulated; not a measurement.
{"formula": "Pd4Pt3Au", "space_group": "C2/m", "property": "relaxed structure and formation energy", "method": {"name": "r²SCAN", "program": "our DFT code", "known_error": "On alloys and other crystals with few anions or none in our tests, it missed measured formation enthalpies by 0.05 eV per atom and volumes by 1.5% on average. Its competing phases and elements may have used any of our builds. Put on one zero, their energies agreed within 0.13 meV per atom in nine of ten, but about one magnetic run in fifty ended in another state."}, "notes": ["A learned potential took the relaxation's first steps, and DFT finished it. No distortion of lower symmetry was looked for, except any that an order of spins or orbitals brings, so the crystal may be unstable against one.", "The values with spin–orbit coupling rest on a further run, with no atom moved and the spins started along c. All the others leave it out. In our tests on six compounds, our DFT code and VASP differed by 0.01 eV per atom on average in the coupling's effect on the formation energy.", "The hull is built from a list of measured and predicted phases of these elements, in the same method. Most of those were relaxed by a learned potential and then loosely by DFT, which in a few left the potential's cell as it was.", "In our tests the cohesive energies of 22 transition metals missed by 0.4 eV per atom on average, and a compound carries its elements' errors in proportion.", "The states at the Fermi level are averaged over about 0.1 eV.", "A label such as Pd1 counts that element's sites, in the structure's order.", "The formation energy is relative to fcc Pd (ferromagnetic in r²SCAN, unlike the real metal; the moments lower that metal by about 10 meV per Pd atom), fcc Pt and fcc Au.", "Our list of phases has no other structure of this formula, so none was compared."], "caution": "Some of these results are doubtful; see the notes after them.", "structure": {"cell": {"a": 8.855, "b": 3.924, "c": 7.9, "beta": 116.42}, "sites": [["Pd", "4i", 0.2474, 0, 0.8753], ["Pd", "4i", 0.2504, 0, 0.3738], ["Pt", "2a", 0, 0, 0], ["Pt", "4i", 0.4981, 0, 0.7571], ["Au", "2c", 0, 0, 0.5]], "relaxed_in": "r²SCAN", "before_relaxation": {"source": "a calculated one from the Alexandria database", "space_group": "C2/m", "cell": {"a": 8.893, "b": 3.983, "c": 7.963, "beta": 116.71}, "sites": [["Pd", "4i", 0.2484, 0, 0.8759], ["Pd", "4i", 0.2501, 0, 0.3734], ["Pt", "2a", 0, 0, 0], ["Pt", "4i", 0.4983, 0, 0.7564], ["Au", "2c", 0, 0, 0.5]]}}, "values": {"formation_energy_eV_per_atom": -0.026, "energy_above_hull_meV_per_atom": 32, "cohesive_energy_eV_per_atom": 4.63, "band_gap_eV": 0.0, "states_at_fermi_level_per_eV_per_atom": 1.39, "unenhanced_sommerfeld_coefficient_mJ_per_K2_per_mol_of_atoms": 3.27, "density_g_per_cm3": 16.32, "volume_Å3_per_atom": 15.37, "magnetic_order": "ferromagnetic", "kind_of_order_is_decided_in_this_method": false, "net_moment_μB_per_formula_unit": 2.36, "formation_energy_with_spin_orbit_eV_per_atom": -0.038, "band_gap_with_spin_orbit_eV": 0.0, "dimensions_of_bonding": 3, "is_polar": false, "nearest_neighbours_Å": {"Pt–Pt": 2.74, "Pd–Pt": 2.76, "Pd–Au": 2.79}, "neighbours": {"Pd1": "7 Pt at 2.76 to 2.80 Å, 4 Pd (2 at 2.77 and 2 at 2.79 Å) and 1 Au at 2.79 Å [cuboctahedron]", "Pd2": "5 Pt (2 at 2.78, 1 at 2.79 and 2 at 2.84 Å), 4 Pd (2 at 2.79 and 2 at 2.80 Å) and 3 Au (2 at 2.79 and 1 at 2.81 Å) [cuboctahedron]", "Pt1": "4 Pt at 2.74 Å and 8 Pd (2 at 2.77, 2 at 2.79 and 4 at 2.80 Å) [cuboctahedron]", "Pt2": "2 Pt at 2.74 Å, 8 Pd at 2.76 to 2.84 Å and 2 Au at 2.83 Å [cuboctahedron]", "Au": "8 Pd (6 at 2.79 and 2 at 2.81 Å) and 4 Pt at 2.83 Å [cuboctahedron]"}, "shortest_distances_of_other_pairs_Å": {"Au–Au": 3.92}, "lowest_mixture_of_other_formulas": [{"formula": "PdPt", "space_group": "R-3m", "share_of_atoms": 0.75, "formation_energy_eV_per_atom": -0.04, "structure_is_from": "the Materials Project"}, {"formula": "PdAu", "space_group": "I4_1/amd", "share_of_atoms": 0.25, "formation_energy_eV_per_atom": -0.111, "structure_is_from": "our own calculations"}], "energy_above_that_mixture_meV_per_atom": 32}, "notes_on_the_results": {"notes": ["The magnetic order is undecided, since the lowest states are too close to rank with confidence. DFT often gives a metal weak moments that the real one lacks, so this one's may not be real.", "Its states at the Fermi level have no value with spin–orbit coupling, since the ground state and the further runs with it and without it don't all have the same net moment, which may or may not be the coupling's doing.", "The moments vanish in a run with spin–orbit coupling, so the magnetic order that is given may exist only without it."]}, "run_times": {"relaxation_and_ground_state": ["The learned potential PET-MAD, first guess at the structure, which DFT may not use (8 atoms): 13 s on 4 vCPUs (AMD EPYC).", "Our DFT code, r²SCAN single point, 8 runs (8 atoms): from 13 s (81 k-points, spin-polarised) to 25 s (288 k-points, spin-polarised, light settings) on 4 vCPUs (AMD EPYC), summing to 2.7 min.", "Our DFT code, r²SCAN single point, 2 runs (8 atoms, 800 k-points): 10 s and 31 s (spin-polarised) on 16 vCPUs (AMD EPYC).", "Our DFT code, r²SCAN relaxation, 2 runs (8 atoms, 5 steps): 17 s (375 k-points, spin-polarised) and 18 s (800 k-points) on 16 vCPUs (AMD EPYC).", "Our DFT code, r²SCAN single point with band energies (8 atoms, 800 k-points, bands at 546 k-points, spin-polarised): 38 s on 16 vCPUs (AMD EPYC).", "Our DFT code, r²SCAN single point with density of states (8 atoms, 192 k-points, 1,536-point k-mesh for the density of states, spin-polarised): 20 s on 16 vCPUs (AMD EPYC).", "Our DFT code, r²SCAN+SOC single point with density of states, 2 runs (8 atoms, 192 k-points, 1,536-point k-mesh for the density of states): 39 to 79 s each on 16 vCPUs (AMD EPYC).", "Our DFT code, r²SCAN+SOC single point with density of states (8 atoms, 192 k-points, 1,536-point k-mesh for the density of states): 4.3 min on 32 vCPUs (AMD EPYC).", "Together these used 3.6 vCPU-hours."]}}